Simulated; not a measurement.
{"formula": "Fe3CoRh12", "space_group": "P4/mmm", "property": "electric field gradients and quadrupole couplings", "method": {"name": "r²SCAN", "program": "dft", "known_error": "In our tests on 74 crystals, none a known magnet or with a U, 83 quadrupole couplings lay typically 10% from the measured ones, but small ones can be far off, and in four salts with nearly degenerate d orbitals Fe's Mössbauer splittings were mostly 1.6 to 3 times too large."}, "notes": ["The gradients are for atoms at rest. Vzz is the tensor's principal value of largest size. A coupling is the size of eQVzz/h, for the isotope's tabulated quadrupole moment Q (Stone, IAEA, INDC(NDS)-0833, 2021). A site's number counts its element's sites in the structure's order.", "The gradients are those of the magnetic state, whose order, uneven filling of the orbitals or slight distortion can give a site a gradient or an asymmetry that the structure's symmetry forbids. Where it makes a site's atoms differ, the largest is given. An NQR line leaves out the hyperfine field of that order, which would split it.", "The remaining notes are on the crystal's structure and ground state.", "r²SCAN puts the magnetic metals Cr, Fe and Co too low in energy beside many of their compounds, so one that has been made can seem unstable, most of all where that element is among its competing phases.", "r²SCAN can give a metal moments that are too large, or that the real one lacks, and can choose the wrong order."], "caution": "The crystal's structure or ground state is in some doubt; see the notes after the results.", "values": {"sites": {"Fe1": {"Vzz_1e21_V_per_m2": -0.12, "asymmetry": 0.0}, "Fe2": {"Vzz_1e21_V_per_m2": -0.33, "asymmetry": 0.0}, "Co": {"Vzz_1e21_V_per_m2": 0.92, "asymmetry": 0.0, "Vzz_axis": "along c", "isotope": "59Co", "quadrupole_coupling_size_MHz": 9.38, "highest_NQR_line_MHz": 2.01}, "Rh1": {"Vzz_1e21_V_per_m2": -0.52, "asymmetry": 0.0}, "Rh2": {"Vzz_1e21_V_per_m2": 1.68, "asymmetry": 0.0}, "Rh3": {"Vzz_1e21_V_per_m2": -0.64, "asymmetry": 0.0}, "Rh4": {"Vzz_1e21_V_per_m2": -0.97, "asymmetry": 0.2}, "Rh5": {"Vzz_1e21_V_per_m2": 0.88, "asymmetry": 0.35}}}, "structure": {"cell": {"a": 3.774, "c": 15.071}, "sites": [["Fe", "1a", 0, 0, 0], ["Fe", "2g", 0, 0, 0.2501], ["Co", "1b", 0, 0, 0.5], ["Rh", "1c", 0.5, 0.5, 0], ["Rh", "1d", 0.5, 0.5, 0.5], ["Rh", "2h", 0.5, 0.5, 0.25], ["Rh", "4i", 0, 0.5, 0.1252], ["Rh", "4i", 0, 0.5, 0.3764]], "relaxed_in": "r²SCAN", "starting_structure": "a calculated one from the Alexandria database"}, "ground_state": {"method": "r²SCAN", "program": "dft", "energy_above_hull_meV_per_atom": 24, "magnetic_order": "ferrimagnetic", "kind_of_order_is_decided_in_this_method": false}, "notes_on_the_results": {"notes": ["By Löwdin's projections, Co's d orbitals hold 7.53 electrons, and dxy + dx²−y² − (dxz + dyz)/2 − dz² is +0.04, with z along the axis of Vzz. These counts move charge from anions to cations, so they compare only between sites with like neighbours, and to about 0.03 electron. A positive imbalance makes Vzz more positive, but uneven p orbitals, which aren't counted, often outweigh it.", "At Fe1, Fe2, Rh1, Rh2, Rh3, Rh4 and Rh5, a coarser mesh of k-points may change the gradient by up to a quarter, or by 0.04 × 10²¹ V/m² where it is small.", "The remaining notes are on the crystal's structure and ground state.", "The magnetic order is undecided, since the lowest states are too close to rank with confidence."]}, "run_times": {"this_property": ["r²SCAN single point with electric field gradients, 2 runs (16 atoms, spin-polarised): 66 s (392 k-points) and 2.2 min (864 k-points) on 16 vCPUs (Intel Xeon).", "r²SCAN single point (16 atoms, 972 k-points, spin-polarised): 2.5 min on 16 vCPUs (Intel Xeon).", "Together these used 93 vCPU-minutes."]}}